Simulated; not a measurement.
{"formula": "YZn3Si", "space_group": "I4mm", "property": "electron–phonon coupling and superconductivity", "method": {"name": "Harmonic phonons and their coupling to the electrons by linear response in r²SCAN, without spin–orbit coupling, and then the isotropic Eliashberg equations, with an assumed μ* of 0.13, the conventional value (arXiv:cond-mat/9604124), which we take at the phonons' root mean square energy", "program": "dft", "known_error": "In our tests on 39 superconductors it gave 0.3 to 5.5 times the measured transition temperature, and typically 1.3 times, on 20 its λ was typically 1.5 times the value inferred from experiment, and a few metals that hardly superconduct, or don't, got transitions of up to 12 K."}, "notes": ["The mesh of phonons stands for a supercell 11 Å wide. The electrons' smearing of 0.4 eV, with which the phonons were calculated, can hide a weak charge-density wave. For the sums over the Fermi surface, the phonons and their coupling were interpolated onto a much denser mesh.", "A transition temperature of zero means that none was found down to 0.1 K."], "structure": {"cell": {"a": 4.011, "c": 10.675}, "sites": [["Y", "2a", 0, 0, 0], ["Zn", "2a", 0, 0, 0.3805], ["Zn", "4b", 0, 0.5, 0.2429], ["Si", "2a", 0, 0, 0.6014]], "relaxed_in": "r²SCAN", "starting_structure": "a guess, made by putting other elements into another crystal's structure, and relaxing or resizing it with learned potentials"}, "values": {"electron_phonon_coupling_lambda": 0.2, "lambda_by_the_element_that_moves": {"Y": 0.05, "Zn": 0.12, "Si": 0.03}, "three_lowest_branches_share_of_lambda_percent": 34, "most_strongly_coupled_share_of_the_zone_that_gives_half_of_lambda_percent": 41, "superconducting_temperature_K": 0.0, "superconducting_temperature_at_other_mu_star_K": {"0.10": 0, "0.16": 0}, "superconducting_temperature_anisotropic_K": 0.0, "sommerfeld_coefficient_with_phonon_enhancement_mJ_per_K2_per_mol_of_formula_units": 2.5, "states_of_both_spins_at_fermi_level_per_eV_per_atom": 0.18, "plasma_energy_eV": 4.2, "root_mean_square_fermi_speed_1e6_m_per_s": 0.8, "coupling_weighted_logarithmic_mean_phonon_energy_meV": 16, "coupling_weighted_root_mean_square_phonon_energy_meV": 21, "lambda_times_mean_square_phonon_energy_meV2": 86, "phonon_energy_below_which_half_of_lambda_lies_meV": 15, "highest_phonon_energy_meV": 46}, "ground_state": {"method": "r²SCAN", "program": "dft", "energy_above_hull_meV_per_atom": 0, "magnetic_order": "none"}, "notes_on_the_results": {"notes": ["With an eighth of the points on the mesh for the Fermi surface, λ comes out within 1%. The full mesh's density of states is within 3% of the converged one. The phonons' own mesh wasn't refined. At q = (0.5, 0, 0.5) in the reciprocal axes of the cell that is given, where a distortion would double the primitive cell, the phonons are merely interpolated, so an instability there could be missed."]}, "run_times": {"this_property": ["r²SCAN single point, 2 runs (5 atoms): 4 s (128 k-points) and 11 s (972 k-points) on 4 vCPUs (Intel Xeon).", "r²SCAN relaxation (5 atoms, 512 k-points, 4 steps): 11 s on 4 vCPUs (Intel Xeon).", "r²SCAN DFPT electron–phonon coupling with its ground state, Boltzmann resistivity and Eliashberg equations (5 atoms, 432 k-points, 16-point q-mesh, 8,192-point fine k- and q-mesh): 33 min on 16 vCPUs (AMD EPYC).", "Together these used 8.8 vCPU-hours."]}}